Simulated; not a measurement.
{"series": "Wet etching by water, with 3 further water molecules: SiR with three bridges to the cage Si₄(NH)₆", "what_changes": "the group R on the centre", "about": "These values are gathered from the members' own records, and the series may have further members that aren't given here. A pair of members is compared in the methods that have both. The methods disagree on it if two put it in opposite orders, each by more than any stated margin, and it's otherwise too close to tell if one is within that margin. Signs are counted likewise. A percentage is null where the mean size is within the margin. Agreement between methods doesn't show that they're right.", "quantities": [{"quantity": "the free-energy barrier at 25 °C, in kJ/mol, as the largest rise from the separate reactants, their complex or an intermediate", "methods_and_checks": ["Each cluster is a free molecule, whose name gives the bond that breaks after a dash, or as atoms 1 and 2 of its SMILES, and one step's rate isn't a film's etch rate. The functionals' values are def2-TZVPD single points by PySCF 2.15.1, in SMD water unless another continuum is named, on B3LYP-D4's structures, which a learned potential proposed, and with B3LYP-D4's vibrations. Any CCSD(T) is Psi4 1.11's DLPNO, with MP2's correction to the basis limit and ωB97M-V's solvation. The separate reactants are the cluster alone, and the etchant with its waters, each at 1 mol/L but for water, which is pure. Every method's barrier is along the path whose top is the lowest found by ωB97M-V, though it may start from a minimum beside that path, and every method's highest free energy is on that same path, which needn't be the lowest by the other methods. These calculations missed their check against measurements. ωB97M-V's barriers are 13 kJ/mol (17%) off on average for molecules in water, and order 49 of 53 clearly different pairs rightly, but its differences are about as far off as the measured ones are large. Against films' etch rates it's 27 kJ/mol (30%) off for Si, Ge and their compounds, and 44 (54%) too low for metals' oxides. It orders only 24 of 35 clear pairs of films rightly, and wrongly makes nitride faster than silica in dilute HF, and Ge slower than Si in H₂O₂."], "members": [{"member": "Si(NH₂)–NH at a corner of the cage Si₄(NH)₆, whose other corners bear H", "note": "Associative.", "ωB97M-V": 78.0, "PBE0-D3(BJ)": 76.5, "r²SCAN-D4": 68.4, "LC-ωPBE-D3(BJ)": 74.7, "ωB97M-V in C-PCM": 86.9}, {"member": "Si(OH)–NH at a corner of the cage Si₄(NH)₆, whose other corners bear H", "note": "Direct.", "ωB97M-V": 57.5, "PBE0-D3(BJ)": 56.0, "r²SCAN-D4": 48.6, "LC-ωPBE-D3(BJ)": 55.2, "ωB97M-V in C-PCM": 65.4}, {"member": "SiF–NH at a corner of the cage Si₄(NH)₆, whose other corners bear H", "note": "Associative.", "ωB97M-V": 76.7, "PBE0-D3(BJ)": 68.4, "r²SCAN-D4": 61.5, "LC-ωPBE-D3(BJ)": 68.9, "ωB97M-V in C-PCM": 89.0}, {"member": "SiH–NH at a corner of the cage Si₄(NH)₆, whose other corners bear H", "note": "Associative.", "ωB97M-V": 79.4, "PBE0-D3(BJ)": 76.1, "r²SCAN-D4": 70.6, "LC-ωPBE-D3(BJ)": 76.5, "ωB97M-V in C-PCM": 85.0}], "agreement": {"margin": 4.0, "all methods": {"on_each_member's_sign": {"agree": 4, "disagree": 0}, "on_each_pair's_order": {"agree": 3, "disagree": 0, "too_close_to_tell": 3}}, "PBE0-D3(BJ) against ωB97M-V": {"on_each_member's_sign": {"agree": 4, "disagree": 0}, "on_each_pair's_order": {"agree": 3, "disagree": 0, "too_close_to_tell": 3}, "mean_difference": -3.65, "mean_absolute_difference_as_percent_of_the_mean_size": 5.0, "mean_absolute_difference_in_changes_between_members_as_percent_of_their_mean_size": 33.1}, "r²SCAN-D4 against ωB97M-V": {"on_each_member's_sign": {"agree": 4, "disagree": 0}, "on_each_pair's_order": {"agree": 3, "disagree": 0, "too_close_to_tell": 3}, "mean_difference": -10.6, "mean_absolute_difference_as_percent_of_the_mean_size": 14.6, "mean_absolute_difference_in_changes_between_members_as_percent_of_their_mean_size": 29.7}, "LC-ωPBE-D3(BJ) against ωB97M-V": {"on_each_member's_sign": {"agree": 4, "disagree": 0}, "on_each_pair's_order": {"agree": 3, "disagree": 0, "too_close_to_tell": 3}, "mean_difference": -4.07, "mean_absolute_difference_as_percent_of_the_mean_size": 5.6, "mean_absolute_difference_in_changes_between_members_as_percent_of_their_mean_size": 25.2}, "ωB97M-V in C-PCM against ωB97M-V": {"on_each_member's_sign": {"agree": 4, "disagree": 0}, "on_each_pair's_order": {"agree": 3, "disagree": 0, "too_close_to_tell": 3}, "mean_difference": 8.68, "mean_absolute_difference_as_percent_of_the_mean_size": 11.9, "mean_absolute_difference_in_changes_between_members_as_percent_of_their_mean_size": 31.5}}}, {"quantity": "the path's highest free energy above the separate reactants at 25 °C, in kJ/mol", "methods_and_checks": ["Each cluster is a free molecule, whose name gives the bond that breaks after a dash, or as atoms 1 and 2 of its SMILES, and one step's rate isn't a film's etch rate. The functionals' values are def2-TZVPD single points by PySCF 2.15.1, in SMD water unless another continuum is named, on B3LYP-D4's structures, which a learned potential proposed, and with B3LYP-D4's vibrations. Any CCSD(T) is Psi4 1.11's DLPNO, with MP2's correction to the basis limit and ωB97M-V's solvation. The separate reactants are the cluster alone, and the etchant with its waters, each at 1 mol/L but for water, which is pure. Every method's barrier is along the path whose top is the lowest found by ωB97M-V, though it may start from a minimum beside that path, and every method's highest free energy is on that same path, which needn't be the lowest by the other methods. These calculations missed their check against measurements. ωB97M-V's barriers are 13 kJ/mol (17%) off on average for molecules in water, and order 49 of 53 clearly different pairs rightly, but its differences are about as far off as the measured ones are large. Against films' etch rates it's 27 kJ/mol (30%) off for Si, Ge and their compounds, and 44 (54%) too low for metals' oxides. It orders only 24 of 35 clear pairs of films rightly, and wrongly makes nitride faster than silica in dilute HF, and Ge slower than Si in H₂O₂."], "members": [{"member": "Si(NH₂)–NH at a corner of the cage Si₄(NH)₆, whose other corners bear H", "ωB97M-V": 78.0, "PBE0-D3(BJ)": 73.3, "r²SCAN-D4": 68.4, "LC-ωPBE-D3(BJ)": 72.8, "ωB97M-V in C-PCM": 86.9}, {"member": "Si(OH)–NH at a corner of the cage Si₄(NH)₆, whose other corners bear H", "ωB97M-V": 57.5, "PBE0-D3(BJ)": 52.9, "r²SCAN-D4": 46.2, "LC-ωPBE-D3(BJ)": 55.2, "ωB97M-V in C-PCM": 65.4}, {"member": "SiF–NH at a corner of the cage Si₄(NH)₆, whose other corners bear H", "ωB97M-V": 76.7, "PBE0-D3(BJ)": 68.4, "r²SCAN-D4": 61.5, "LC-ωPBE-D3(BJ)": 68.9, "ωB97M-V in C-PCM": 89.0}, {"member": "SiH–NH at a corner of the cage Si₄(NH)₆, whose other corners bear H", "ωB97M-V": 79.4, "PBE0-D3(BJ)": 76.1, "r²SCAN-D4": 70.6, "LC-ωPBE-D3(BJ)": 76.5, "ωB97M-V in C-PCM": 85.0}], "agreement": {"margin": 4.0, "all methods": {"on_each_member's_sign": {"agree": 4, "disagree": 0}, "on_each_pair's_order": {"agree": 3, "disagree": 0, "too_close_to_tell": 3}}, "PBE0-D3(BJ) against ωB97M-V": {"on_each_member's_sign": {"agree": 4, "disagree": 0}, "on_each_pair's_order": {"agree": 3, "disagree": 0, "too_close_to_tell": 3}, "mean_difference": -5.23, "mean_absolute_difference_as_percent_of_the_mean_size": 7.2, "mean_absolute_difference_in_changes_between_members_as_percent_of_their_mean_size": 22.5}, "r²SCAN-D4 against ωB97M-V": {"on_each_member's_sign": {"agree": 4, "disagree": 0}, "on_each_pair's_order": {"agree": 3, "disagree": 0, "too_close_to_tell": 3}, "mean_difference": -11.2, "mean_absolute_difference_as_percent_of_the_mean_size": 15.4, "mean_absolute_difference_in_changes_between_members_as_percent_of_their_mean_size": 31.2}, "LC-ωPBE-D3(BJ) against ωB97M-V": {"on_each_member's_sign": {"agree": 4, "disagree": 0}, "on_each_pair's_order": {"agree": 3, "disagree": 0, "too_close_to_tell": 3}, "mean_difference": -4.55, "mean_absolute_difference_as_percent_of_the_mean_size": 6.2, "mean_absolute_difference_in_changes_between_members_as_percent_of_their_mean_size": 28.1}, "ωB97M-V in C-PCM against ωB97M-V": {"on_each_member's_sign": {"agree": 4, "disagree": 0}, "on_each_pair's_order": {"agree": 3, "disagree": 0, "too_close_to_tell": 3}, "mean_difference": 8.68, "mean_absolute_difference_as_percent_of_the_mean_size": 11.9, "mean_absolute_difference_in_changes_between_members_as_percent_of_their_mean_size": 31.5}}}, {"quantity": "the free energy of the whole reaction with the neutral reagent, between separate molecules with no explicit water at 25 °C, in kJ/mol", "methods_and_checks": ["Each cluster is a free molecule, whose name gives the bond that breaks after a dash, or as atoms 1 and 2 of its SMILES, and one step's rate isn't a film's etch rate. The functionals' values are def2-TZVPD single points by PySCF 2.15.1, in SMD water unless another continuum is named, on B3LYP-D4's structures, which a learned potential proposed, and with B3LYP-D4's vibrations. Any CCSD(T) is Psi4 1.11's DLPNO, with MP2's correction to the basis limit and ωB97M-V's solvation. The separate reactants are the cluster alone, and the etchant with its waters, each at 1 mol/L but for water, which is pure.", "Against eight measured equilibria, ωB97M-V's net reactions are 28 kJ/mol (109%) too favourable for the four in which HF replaces a borate's OH, and 6 (47%) off on average for the rest."], "members": [{"member": "Si(NH₂)–NH at a corner of the cage Si₄(NH)₆, whose other corners bear H", "ωB97M-V": -81.3, "PBE0-D3(BJ)": -84.1, "r²SCAN-D4": -91.8, "LC-ωPBE-D3(BJ)": -79.4, "CCSD(T)": -81.8, "ωB97M-V in C-PCM": -83.7}, {"member": "Si(OH)–NH at a corner of the cage Si₄(NH)₆, whose other corners bear H", "ωB97M-V": -84.5, "PBE0-D3(BJ)": -87.7, "r²SCAN-D4": -95.3, "LC-ωPBE-D3(BJ)": -83.0, "CCSD(T)": -85.6, "ωB97M-V in C-PCM": -86.7}, {"member": "SiF–NH at a corner of the cage Si₄(NH)₆, whose other corners bear H", "ωB97M-V": -88.1, "PBE0-D3(BJ)": -91.2, "r²SCAN-D4": -98.9, "LC-ωPBE-D3(BJ)": -86.7, "CCSD(T)": -89.2, "ωB97M-V in C-PCM": -91.0}, {"member": "SiH–NH at a corner of the cage Si₄(NH)₆, whose other corners bear H", "ωB97M-V": -86.0, "PBE0-D3(BJ)": -89.3, "r²SCAN-D4": -96.9, "LC-ωPBE-D3(BJ)": -84.5, "CCSD(T)": -86.5, "ωB97M-V in C-PCM": -88.5}], "agreement": {"margin": 4.0, "all methods": {"on_each_member's_sign": {"agree": 4, "disagree": 0}, "on_each_pair's_order": {"agree": 2, "disagree": 0, "too_close_to_tell": 4}}, "PBE0-D3(BJ) against ωB97M-V": {"on_each_member's_sign": {"agree": 4, "disagree": 0}, "on_each_pair's_order": {"agree": 2, "disagree": 0, "too_close_to_tell": 4}, "mean_difference": -3.1, "mean_absolute_difference_as_percent_of_the_mean_size": 3.6, "mean_absolute_difference_in_changes_between_members_as_percent_of_their_mean_size": null}, "r²SCAN-D4 against ωB97M-V": {"on_each_member's_sign": {"agree": 4, "disagree": 0}, "on_each_pair's_order": {"agree": 2, "disagree": 0, "too_close_to_tell": 4}, "mean_difference": -10.8, "mean_absolute_difference_as_percent_of_the_mean_size": 12.7, "mean_absolute_difference_in_changes_between_members_as_percent_of_their_mean_size": null}, "LC-ωPBE-D3(BJ) against ωB97M-V": {"on_each_member's_sign": {"agree": 4, "disagree": 0}, "on_each_pair's_order": {"agree": 2, "disagree": 0, "too_close_to_tell": 4}, "mean_difference": 1.57, "mean_absolute_difference_as_percent_of_the_mean_size": 1.9, "mean_absolute_difference_in_changes_between_members_as_percent_of_their_mean_size": null}, "CCSD(T) against ωB97M-V": {"on_each_member's_sign": {"agree": 4, "disagree": 0}, "on_each_pair's_order": {"agree": 2, "disagree": 0, "too_close_to_tell": 4}, "mean_difference": -0.8, "mean_absolute_difference_as_percent_of_the_mean_size": 0.9, "mean_absolute_difference_in_changes_between_members_as_percent_of_their_mean_size": null}, "ωB97M-V in C-PCM against ωB97M-V": {"on_each_member's_sign": {"agree": 4, "disagree": 0}, "on_each_pair's_order": {"agree": 2, "disagree": 0, "too_close_to_tell": 4}, "mean_difference": -2.5, "mean_absolute_difference_as_percent_of_the_mean_size": 2.9, "mean_absolute_difference_in_changes_between_members_as_percent_of_their_mean_size": null}}}]}